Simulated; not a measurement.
{"step": "AlH(CH3)2Cl* + Rh(CO)2* → Al(CH3)2Cl* + RhH(CO)2*", "face": "RhAl(110)", "about": "Part of a network of reactions for the thermal atomic layer deposition of RhAl on itself. The slab was cut from the crystal at rev-vdW-DF2's lattice (a = 2.990 Å), and is 6.4 Å thick, with its lowest 50% of atoms held and Al and Rh outermost. In rev-vdW-DF2 it had the lowest surface energy of 8 endings of 5 low-index faces that aren't polar, each in its smallest cell, at chemical potentials midway between those of the film's equilibria with its two neighbouring solids. In rev-vdW-DF2's tests of this slab with Cl, CO and an adatom, a finer k-mesh than the energies' moved an energy of adsorption by up to 0.04 eV (2.3%), a wider cell (where the site was the same) by 0.009 eV (0.5%), and more held layers by 0.06 eV (3.7%), where the percentages are of those energies' mean size.", "method": "Plane-wave PAW DFT in our DFT code. rev-vdW-DF2 made the structures and vibrations, from starts that learned potentials proposed, and r²SCAN+rVV10, optB88-vdW and RPBE are single points on those structures. optB88-vdW is close kin to rev-vdW-DF2, so their agreement shows little, and RPBE has no dispersion, so it binds large fragments too weakly. A star marks what is adsorbed. Each fragment is alone in its cell on a clean face, where a film that grows is crowded and rough. Energies are electronic, with no zero-point energy unless they say so. The slab is Al32Rh32, with its lowest 32 atoms held, in a cell of 1.01 nm² by 25 Å, with a dipole correction. Its k-mesh is 2×2 shifted for structures and 3×3 for energies, which are extrapolated from a Gaussian smearing of 0.2 eV. Each energy had a search for lower electronic states. rev-vdW-DF2's also tested for a magnet, and the other methods have spin only where it found one. Wavenumbers are with the slab held still, so by the reduced mass the stretch of a bond to one of its atoms is too low, by up to about half where that atom is much the lighter. Reactants and products are each at their lowest found, and apart, from runs that aren't among those timed here. For a metal complex that any cycle doses, a whole silane, H2, O2, O3 and N2O, that is only among the forms in which it lands from the gas. Atoms count as bonded within 1.22 times the sum of their covalent radii plus 0.1 Å, and hollows of different stacking aren't told apart.", "search": "The learned potential PET-MAD began 18 scans and 40 guesses with the bonds half made, and refined the lowest, which it also tried at 24 other places. Another learned potential climbed from 32 copies of the lowest tops. A second search began from a low pose of AlH(CH3)2Cl* that DFT had relaxed. DFT tried 3 of the lowest paths, and a lower one may exist. Moves between sites and conformers are taken to be faster than the step. One calculator jumped between all these structures, which is the likely cause of any warning on its trajectory's energy.", "known_errors": ["Against 15 barriers of small molecules on Ru, Rh, Ir and NiAl, derived from measurements (three are those of functionals that match molecular beams, one of them RPBE), the mean absolute error was 0.41 eV (46% of the mean size) in rev-vdW-DF2, 0.50 (55%) in r²SCAN+rVV10, 0.35 (39%) in optB88-vdW and 0.16 (18%) in RPBE. On average rev-vdW-DF2 put the 7 from the gas 0.56 eV (77%) too low, the 5 splittings on the surface 0.29 eV (31%) too low and the 3 recombinations 0.28 eV (22%) too high. In rev-vdW-DF2, 29 differences between them of over 0.2 eV (0.87 on average) were 58% off, and 86% had the right sign. So rev-vdW-DF2 missed our pass mark (0.2 eV and 25%, with differences under 50% off and 85% right in sign). RPBE met it. Trends between faces are barely tested. No measured case had a halogen, a precursor or a large ligand, or was on Mo or a silicide.", "In all 26 whole reactions that were checked against tabulated enthalpies (of metal halides, carbonyls and RuO₄), all four methods put the way from the gaseous precursor to the film too far uphill, by a mean 1.6 to 1.9 eV a molecule (47% to 57% of the mean size). Their spread doesn't show this error, and how it's shared among the steps is unknown.", "A random 162 steps were searched again on PET-MAD alone, about three times as hard and from another seed. In rev-vdW-DF2 its top was over 0.1 eV lower (about 14% of a typical barrier) in 24, and that much higher in 11. Only 10 of the lower ones were converged saddles that lead to the products, and those were at most 0.5 eV lower.", "As a test of the program alone, VASP made r²SCAN+rVV10 single points on the same structures for 1099 steps of smaller fragments without spin. Its barriers differed from our DFT code's by a mean 0.004 eV (0.6% of their mean size), and by at most 0.03."], "outcome": "The top is a saddle that was converged on DFT's forces, with a negative curvature along its mode. DFT relaxations from its two sides gave the structures before and after it. Those could stop at 0.05 eV/Å, so either may be a shelf and no true minimum.", "top_above_the_reactants_eV": {"rev-vdW-DF2": 0.93, "r²SCAN+rVV10": 1.05, "optB88-vdW": 0.87, "RPBE": 0.88, "range": "0.18 eV, 19% of their mean size (0.18 eV without RPBE)"}, "reaction_energy_eV": {"rev-vdW-DF2": 0.43, "r²SCAN+rVV10": 0.53, "optB88-vdW": 0.37, "RPBE": 0.28, "range": "0.25 eV, 62% of their mean size (0.16 eV without RPBE)", "signs": "agree"}, "rates": {"about": "By transition-state theory, at kT/h over the highest in free energy of the top and the two sides, with no tunnelling, diffusion or count of equivalent paths. Where two fragments meet, a constant is per site, and is to be multiplied by both coverages. The adsorbate's atoms vibrate harmonically on a rigid slab, with imaginary modes and those under 50 cm⁻¹ raised to that, which understates the entropy of what is loosely bound.", "°C": [200, 300, 400], "forward": {"rev-vdW-DF2_zero_point_change_to_the_top_eV": 0.0, "rev-vdW-DF2_prefactor_over_the_top_at_300_°C_per_s": "3.3e+12", "log10_rate_constant_per_s": {"rev-vdW-DF2": [2.6, 4.3, 5.5], "r²SCAN+rVV10": [1.3, 3.3, 4.7], "optB88-vdW": [3.3, 4.9, 6.0], "RPBE": [3.1, 4.8, 5.9], "range": [2.0, 1.6, 1.3], "range_without_RPBE": [2.0, 1.6, 1.3]}}, "backward": {"rev-vdW-DF2_zero_point_change_to_the_top_eV": -0.02, "rev-vdW-DF2_prefactor_over_the_top_at_300_°C_per_s": "1.8e+12", "log10_rate_constant_per_s": {"rev-vdW-DF2": [7.1, 8.0, 8.6], "r²SCAN+rVV10": [6.9, 7.8, 8.5], "optB88-vdW": [7.2, 8.1, 8.7], "RPBE": [6.0, 7.1, 7.9], "range": [1.2, 1.0, 0.8], "range_without_RPBE": [0.3, 0.3, 0.2]}}}, "in_rev-vdW-DF2": {"apart": {"AlH(CH3)2Cl*": "Al to 2 Al and 2 Rh; C to 1 Rh; Cl to 1 Al; H to 1 Rh", "Rh(CO)2*": "Rh to 2 Al and 2 Rh; C to 1 Rh (×2)", "Al(CH3)2Cl*": "Al to 2 Al and 2 Rh; C to 1 Rh; Cl to 1 Al", "RhH(CO)2*": "Rh to 2 Al and 2 Rh; C to 1 Rh; H to 1 Rh"}, "along_the_path": {"before": {"eV_against_the_top_on_the_structures_mesh": -0.52, "parting_Al1–H11_Å": 1.92, "forming_H11–Rh12_Å": 3.23, "bonded": "Al to 2 Al and 2 Rh; C to 1 Rh (×2); Cl to 1 Al; H to 1 Rh; Rh to 2 Al and 2 Rh"}, "top": {"eV_against_the_top_on_the_structures_mesh": 0.0, "parting_Al1–H11_Å": 2.95, "forming_H11–Rh12_Å": 1.64, "bonded": "Al to 2 Al and 2 Rh; C to 1 Rh (×2); Cl to 1 Al; H to 1 Al; Rh to 2 Al and 1 Rh"}, "after": {"eV_against_the_top_on_the_structures_mesh": -0.57, "parting_Al1–H11_Å": 5.07, "forming_H11–Rh12_Å": 1.82, "bonded": "Al to 2 Al and 2 Rh; C to 1 Rh (×2); Cl to 1 Al; H to 1 Rh; Rh to 2 Al and 2 Rh"}}, "at_the_top": {"bonds_to_the_slab_Å": {"Al1–Rh(s)": [2.56, 2.57], "Al1–Al(s)": [2.85, 3.09], "C2–Rh(s)": [2.27], "Cl10–Al(s)": [2.48], "H11–Al(s)": [2.0], "Rh12–Al(s)": [2.42, 2.55], "Rh12–Rh(s)": [2.67], "C13–Rh(s)": [2.08]}, "own_bonds_Å": {"Al1–C2": 2.27, "Al1–C6": 1.96, "Al1–Cl10": 2.31, "H11–Rh12": 1.64, "Rh12–C13": 2.0, "C13–O14": 1.18, "Rh12–C15": 1.91, "C15–O16": 1.15}, "bader_charge_e": -0.79, "bader_charges_e": {"Al1": 2.1, "C2": -0.45, "C6": -0.71, "Cl10": -0.84, "Rh12": -0.37, "C13": 0.83, "O14": -1.1, "C15": 0.94, "O16": -1.1}, "work_function_eV": {"clean": 5.05, "with_it": 5.27}, "d_band_centre_of_the_bonded_atoms_when_clean_eV": -1.61, "largest_move_of_a_slab_atom_Å": 0.25, "wavenumbers_cm-1": "27 36 51 59 81 84 87 107 121 128 142 147 153 175 192 208 226 261 285 311 320 366 368 401 420 436 501 610 630 648 655 671 727 1178 1204 1376 1390 1400 1432 1530 1827 1995 2858 2925 2927 2995 3001 3014", "structure_Å": "Al1 0.00 0.00 2.05; C2 1.03 2.02 2.23; H3 1.41 1.32 3.00; H4 0.16 2.55 2.65; H5 1.85 2.75 2.18; C6 -1.21 0.07 3.59; H7 -1.76 -0.88 3.68; H8 -0.66 0.24 4.53; H9 -1.95 0.87 3.47; Cl10 1.85 -1.30 2.57; H11 -0.54 -2.88 1.69; Rh12 -1.07 -4.43 1.81; C13 -2.86 -3.55 2.03; O14 -3.58 -3.22 2.89; C15 0.02 -4.89 3.30; O16 0.75 -5.14 4.15; Al(s) -1.82 1.37 -0.04; Al(s) 1.76 -1.10 0.10; Rh(s) -0.88 -1.04 -0.12; Rh(s) 0.82 1.41 0.06; Al(s) 0.05 -3.48 -0.12; Al(s) -1.77 -6.03 -0.05; Rh(s) -2.74 -3.50 -0.05"}}, "doubts": ["Some of these results are doubtful; see the notes after them."], "notes_on_the_results": {"doubts": ["AlH(CH3)2Cl* is 1.09 eV higher in rev-vdW-DF2 in the lowest pose found with no bond past the usual limit.", "On a rigid slab the saddle has no imaginary mode, so its lowest one is left out of the rates."]}, "run_times": ["a search for a fragment's poses with the learned potential PET-MAD (75 atoms): 332 s on 16 vCPUs (Intel Xeon).", "a search for a step's saddles with the learned potential PET-MAD, 2 runs (80 atoms): 1,099 to 1,369 s each on 16 vCPUs (Intel Xeon).", "rev-vdW-DF2 search for a saddle and its ends in our DFT code, with the learned potential PET-MAD choosing the steps, 3 runs (80 atoms): 836 to 978 s each on 16 vCPUs (AMD EPYC, Intel Xeon).", "rev-vdW-DF2 relaxation of a slab in our DFT code (64 atoms): 21 s on 16 vCPUs (AMD EPYC).", "rev-vdW-DF2 single point on a slab in our DFT code, with a search for lower electronic states, 3 runs (64 to 80 atoms): 12 to 237 s each on 16 vCPUs (AMD EPYC).", "r²SCAN+rVV10 single point on a slab in our DFT code, with a search for lower electronic states, 2 runs (64 to 80 atoms): 72 to 98 s each on 16 vCPUs (AMD EPYC).", "optB88-vdW single point on a slab in our DFT code, with a search for lower electronic states, 2 runs (64 to 80 atoms): 21 to 62 s each on 16 vCPUs (AMD EPYC, Intel Xeon).", "RPBE single point on a slab in our DFT code, with a search for lower electronic states, 2 runs (64 to 80 atoms): 18 to 51 s each on 16 vCPUs (AMD EPYC, Intel Xeon).", "searches for saddles and their ends with a learned potential, and not DFT (80 atoms): 13 s on one shared H100.", "rev-vdW-DF2 force constants of an adsorbate by finite differences in our DFT code, 3 runs (80 atoms): 315 to 679 s each on 16 vCPUs (AMD EPYC, Intel Xeon)."]}